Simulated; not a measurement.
{"formula": "SrEuCdO2Cl2", "space_group": "Cm", "property": "band gap", "method": {"name": "HSE06, without phonons or spin–orbit coupling", "program": "our DFT code", "known_error": "In our tests on three rock-salt chalcogenides of divalent europium, HSE06's gap was 1 to 1.5 eV narrower than the measured one, and we have no test on its other compounds."}, "notes": ["The least direct gap is taken within one spin.", "With divalent europium this gap depends on the code: VASP's is usually about 0.3 eV narrower than our DFT code's.", "HSE06's band edges were sought on its k-mesh, at points where the ground state's bands lie at or near their edges, and where its own levels pointed to a narrower gap. So a place that symmetry doesn't fix is usually taken from those bands, and is only rough.", "HSE06 with spin–orbit coupling isn't set up here for magnets.", "Coordinates of k are in the reciprocal axes of the conventional cell.", "The remaining notes are on the crystal's structure and ground state.", "r²SCAN can make the volume of a compound of divalent Eu 5% too small.", "Going by its formulas, the lowest mixture of competing phases holds more trivalent Eu than the crystal does. r²SCAN binds that ion too weakly, and so puts the crystal too low against that mixture, by up to about 40 meV per atom.", "r²SCAN can choose the wrong magnetic order in a metal."], "caution": "The crystal's structure or ground state is in some doubt; see the notes after the results.", "structure": {"cell": {"a": 12.212, "b": 3.916, "c": 7.379, "beta": 121.92}, "sites": [["Sr", "2a", 0, 0, 0], ["Eu", "2a", 0.3923, 0, 0.5064], ["Cd", "2a", 0.195, 0, 0.7488], ["O", "2a", 0.0098, 0, 0.6776], ["O", "2a", 0.3792, 0, 0.8161], ["Cl", "2a", 0.6166, 0, 0.3893], ["Cl", "2a", 0.7699, 0, 0.1097]], "relaxed_in": "r²SCAN", "starting_structure": "a calculated one from the Open Quantum Materials Database"}, "values": {"band_gap_eV": 1.4, "gap_type": "indirect", "valence_top_at": "near k = (0, 0.33, 0.5)", "conduction_bottom_at": "Γ", "least_direct_gap_eV": 1.49, "least_direct_gap_at": "Γ", "band_gap_with_spin_orbit_eV": null}, "ground_state": {"method": "r²SCAN", "program": "our DFT code", "energy_above_hull_meV_per_atom": 133, "band_gap_eV": 0.0, "magnetic_order": "ferromagnetic", "kind_of_order_is_decided_in_this_method": false}, "notes_on_the_results": {"notes": ["Both edges belong to the majority spin.", "The structure was relaxed as a metal's, since r²SCAN leaves it no gap.", "The remaining notes are on the crystal's structure and ground state.", "The magnetic order is undecided, since the lowest states are too close to rank with confidence.", "r²SCAN puts europium's filled 4f states too high, which often closes a gap, and then makes its magnetic order unreliable. In that functional the crystal's electrons nearly fill whole bands, so the real one may well be a semiconductor."]}, "run_times": {"this_property": ["Our DFT code, HSE06 single point with band energies (7 atoms, 108 k-points, bands at 6 k-points, spin-polarised): 31 s on 16 vCPUs (AMD EPYC)."]}}